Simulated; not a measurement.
{"formula": "Ca2IrZn3Ga4", "space_group": "P-4m2", "property": "plasma frequency and Fermi velocity", "method": {"name": "r²SCAN", "program": "The DFT code and BoltzTraP2 26.3.1", "known_error": "In our tests on 28 metals, its plasma frequencies missed the measured ones by 13% in the median and were mostly too high, most of all in the magnets Fe and FeSn, at 1.7 and 2.6 times the measured."}, "notes": ["BoltzTraP2 interpolated the bands from 276 irreducible k-points. The sums over the Fermi surface are at 300 K, without spin–orbit coupling. The plasma frequency is Drude's, unscreened. All electrons are taken to have one mean free path λ, which isn't calculated. Correlations that make electrons heavier are left out."], "values": {"plasma_frequency_eV": 5.22, "rms_fermi_velocity_1e5_m_per_s": 7.06, "resistivity_times_mean_free_path_1e-16_ohm_m2": 13.5, "lowest_plasma_frequency_eV": 3.27, "highest_plasma_frequency_eV": 5.96, "resistivity_times_mean_free_path_along_best_axis_1e-16_ohm_m2": 10.5, "resistivity_times_mean_free_path_along_worst_axis_1e-16_ohm_m2": 32.2}, "structure": {"cell": {"a": 4.159, "c": 10.69}, "sites": [["Ca", "2g", 0, 0.5, 0.2467], ["Ir", "1a", 0, 0, 0], ["Zn", "1b", 0.5, 0.5, 0], ["Zn", "2g", 0, 0.5, 0.6389], ["Ga", "1c", 0.5, 0.5, 0.5], ["Ga", "1d", 0, 0, 0.5], ["Ga", "2g", 0, 0.5, 0.8703]], "relaxed_in": "r²SCAN", "starting_structure": "a calculated one from the Alexandria database"}, "ground_state": {"method": "r²SCAN", "program": "dft", "energy_above_hull_meV_per_atom": 65, "magnetic_order": "none"}, "notes_on_the_results": {"notes": ["The plasma frequency is 5.96 eV in the ab plane and 3.27 along c, with a root mean square of 5.22. On their own k-mesh, these sums have 0.39 states per eV and atom at the Fermi level.", "The resistivity times λ is 10.5 × 10⁻¹⁶ Ω m² in the ab plane and 32.2 along c, with a harmonic mean of 13.5."]}, "run_times": {"this_property": ["r²SCAN single point with band energies (10 atoms, 256 k-points, bands at 50 k-points): 25 s on 4 vCPUs (AMD EPYC).", "r²SCAN single point with band energies, 4 runs (10 atoms, 256 k-points): from 15 s (bands at 126 k-points) to 30 s (bands at 320 k-points) on 16 vCPUs (AMD EPYC), summing to 90 s.", "BoltzTraP2, band interpolation and Boltzmann transport, 3 runs (10 atoms, 6 bands): from 9 s (50 irreducible k-points) to 15 s (276 irreducible k-points) on 4 vCPUs (AMD EPYC), summing to 35 s.", "Together these used 28 vCPU-minutes."]}}